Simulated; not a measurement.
{"formula": "Sc4AsSeS2", "space_group": "P2/m", "property": "plasma frequency and Fermi velocity", "method": {"name": "r²SCAN", "program": "The DFT code and BoltzTraP2 26.3.1", "known_error": "In our tests on 28 metals, its plasma frequencies missed the measured ones by 13% in the median and were mostly too high, most of all in the magnets Fe and FeSn, at 1.7 and 2.6 times the measured."}, "notes": ["BoltzTraP2 interpolated the bands from 2610 irreducible k-points. The sums over the Fermi surface are at 300 K, without spin–orbit coupling. The plasma frequency is Drude's, unscreened. All electrons are taken to have one mean free path λ, which isn't calculated. Correlations that make electrons heavier are left out."], "structure": {"cell": {"a": 6.543, "b": 3.766, "c": 6.552, "beta": 109.37}, "sites": [["Sc", "2m", 0.2679, 0, 0.7662], ["Sc", "2n", 0.2591, 0.5, 0.2436], ["As", "1a", 0, 0, 0], ["Se", "1f", 0, 0.5, 0.5], ["S", "1e", 0.5, 0.5, 0], ["S", "1g", 0.5, 0, 0.5]], "relaxed_in": "r²SCAN", "starting_structure": "a calculated one from the Alexandria database"}, "values": {"plasma_frequency_eV": 4.11, "rms_fermi_velocity_1e5_m_per_s": 5.25, "resistivity_times_mean_free_path_1e-16_ohm_m2": 16.2, "lowest_plasma_frequency_eV": 3.75, "highest_plasma_frequency_eV": 4.37, "resistivity_times_mean_free_path_along_best_axis_1e-16_ohm_m2": 14.7, "resistivity_times_mean_free_path_along_worst_axis_1e-16_ohm_m2": 19.2}, "ground_state": {"method": "r²SCAN", "program": "dft", "energy_above_hull_meV_per_atom": 22, "magnetic_order": "none"}, "notes_on_the_results": {"notes": ["The plasma frequency is 4.37 eV along b, 4.18 along [10−1] and 3.75 along [101], with a root mean square of 4.11. On their own k-mesh, these sums have 0.45 states per eV and atom at the Fermi level.", "The resistivity times λ is 14.7 × 10⁻¹⁶ Ω m² along b, 15.5 along [10−1] and 19.2 along [101], with a harmonic mean of 16.2."]}, "run_times": {"this_property": ["r²SCAN single point with band energies, 8 runs (8 atoms, 288 k-points): from 10 s (bands at 134 k-points) to 21 s (bands at 1,305 k-points) on 16 vCPUs (AMD EPYC), summing to 2.0 min.", "BoltzTraP2, band interpolation and Boltzmann transport, 4 runs (8 atoms, 6 bands): from 5 s (134 irreducible k-points) to 38 s (2,610 irreducible k-points) on 4 vCPUs (AMD EPYC), summing to 54 s.", "Together these used 36 vCPU-minutes."]}}